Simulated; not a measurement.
{"formula": "ScIrSi3", "space_group": "I4mm", "property": "optical response and colour of a metal", "method": {"name": "r²SCAN", "program": "dft", "known_error": "In our tests on 21 metals, its reflectance near 633 nm missed the measured one by 4 percentage points in the median, but by 19 to 28 in copper, TiN and AuAl₂, and in an earlier test by 38 in VN."}, "notes": ["The spectrum is that of independent particles, without local fields or spin–orbit coupling. The free electrons' damping isn't calculated, but taken as 0.1 eV. The transitions between bands are smeared by 0.1 eV, and their lifetimes, which would smooth peaks and dips, are left out.", "A reflectance is a flat surface's at normal incidence, and the colour is that of its mirror reflection in daylight. They and ε are means over polarisations. The film is free-standing and has that mean ε, and the sunlight is AM1.5G. The sphere is far smaller than the wavelength, and a value for a range is a mean over photon energy.", "The lowest plasmon is taken as the first energy at which ε₁ rises through zero with an ε₂ under 2, or under 5 if that zero is sharp. The strongest peak of energy loss can lie far higher. Over 8 eV ε₁ often grazes zero, so the plasmon can be many eV wide, and another zero could have counted. Its energy hasn't been tested against measurement."], "values": {"unscreened_plasma_energy_of_free_electrons_eV": 4.07, "least_unscreened_plasma_energy_over_polarisations_eV": 3.88, "polarisation_of_plasmon_and_onset": "none, as they are those of the mean ε", "lowest_plasmon_eV": 19.04, "interband_onset_eV": null, "reflectance_percent": {"450 nm": 61, "550 nm": 59, "633 nm": 59, "650 nm": 59}, "permittivity_at_633_nm": {"ε1": 1.9, "ε2": 31}, "interband_ε2": {"0.5 eV": 28, "0.75 eV": 36, "1 eV": 34, "1.25 eV": 27, "1.5 eV": 35, "2 eV": 31, "3 eV": 15, "5 eV": 9.7}, "colour_CIELAB": {"L*": 82, "a*": -1, "b*": -1, "C*": 1}, "sunlight_absorbed_by_an_opaque_piece_percent": 41, "daylight_through_a_10_nm_film_percent": 14, "width_of_hyperbolic_range_eV": 0.0, "absorption_of_a_small_sphere_in_water_um2_per_um3": {"400 to 700 nm": 11, "700 to 1350 nm": 3.7}, "mean_interband_ε2_from_800_to_2500_nm": 32}, "structure": {"cell": {"a": 4.063, "c": 9.804}, "sites": [["Sc", "2a", 0, 0, 0], ["Ir", "2a", 0, 0, 0.3411], ["Si", "2a", 0, 0, 0.5741], ["Si", "4b", 0, 0.5, 0.2242]], "relaxed_in": "r²SCAN", "starting_structure": "a guess, made by putting other elements into another crystal's structure, and relaxing or resizing it with learned potentials"}, "ground_state": {"method": "r²SCAN", "program": "dft", "energy_above_hull_meV_per_atom": 108, "magnetic_order": "none"}, "notes_on_the_results": {"notes": ["The free electrons' plasma energy is 4.07 eV (4.2 across c and 3.9 along c). The mean ε₁ first rises through zero at 0.60 eV, but with an ε₂ of 37 that is too damped to count as a plasmon. The lowest zero that is sharp, or has little loss, is the plasmon at 19.04 eV.", "Up to 8 eV, the mean ε₂ of the transitions between bands has local peaks of 41 at 0.8 eV and 38 at 1.6 eV. It is already over 1 at 0.3 eV, the lowest energy that is looked at, so no onset is given. A clear window, in which it stays under 1 just above the plasmon, is looked for only where the plasmon lies under 5 eV.", "At 633 nm, by axis, ε is −0.51 + 36i across c and 6.7 + 22i along c. Depending on the polarisation, it reflects 63% across c and 52% along c, a contrast of 11 points.", "The absorption of a small sphere of it in water has no strong, clear peak between 0.5 and 5 eV, but rises to 52 μm² per μm³ by 5 eV. The sphere's plasmon needs ε₁ near −3.5 and a small ε₂.", "From 1.88 eV to 3.62 eV, ε₁ is negative for one polarisation and positive for another, and that is the widest of several such stretches. But to count as hyperbolic it has to be larger in size than ε₂ in both, and no such range is 0.05 eV wide. Within that stretch it comes nearest at 2.40 eV, where ε is −9.5 + 31i across c and 6.3 + 21i along c."]}, "run_times": {"this_property": ["r²SCAN single point with independent-particle optics (5 atoms, 864 k-points, 56 bands, k·p interpolation between the k-points): 51 s on 4 vCPUs (Intel Xeon)."]}}